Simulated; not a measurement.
{"formula": "RhIr2", "space_group": "Immm", "property": "electric field gradients and quadrupole couplings", "method": {"name": "r²SCAN", "program": "dft", "known_error": "These runs use's own PAW data, which differ from the ground state's."}, "notes": ["The gradients are for atoms at rest. Vzz is the tensor's principal value of largest size. A coupling is the size of eQVzz/h, for the isotope's tabulated quadrupole moment Q (Stone, IAEA, INDC(NDS)-0833, 2021).", "Spin–orbit coupling is left out, which can move the gradients at and beside Ir. In our tests it moved some heavy elements' by next to nothing, and Bi's in Bi₂Se₃ by over half."], "caution": "Some of these results are doubtful; see the notes after them.", "values": {"sites": {"Rh": {"Vzz_1e21_V_per_m2": 1.16, "asymmetry": 0.61}, "Ir": {"Vzz_1e21_V_per_m2": -2.16, "asymmetry": 0.13, "Vzz_axis": "along a (towards a neighbouring Ir)", "isotope": "191Ir", "quadrupole_coupling_size_MHz": 42.6, "highest_NQR_line_MHz": 21.4}}}, "structure": {"cell": {"a": 2.708, "b": 3.83, "c": 8.112}, "sites": [["Rh", "2a", 0, 0, 0], ["Ir", "4i", 0, 0, 0.3319]], "relaxed_in": "r²SCAN", "starting_structure": "a calculated one from the Alexandria database"}, "ground_state": {"method": "r²SCAN", "program": "dft", "energy_above_hull_meV_per_atom": 0, "magnetic_order": "none"}, "notes_on_the_results": {"notes": ["By Löwdin's projections in the DFT code, Ir's d orbitals hold 7.83 electrons, and dxy + dx²−y² − (dxz + dyz)/2 − dz² is 0.00, with z along the axis of Vzz. These counts move charge from anions to cations, so they compare only between sites with like neighbours, and to about 0.03 electron. A positive imbalance makes Vzz more positive, but uneven p orbitals, which aren't counted, often outweigh it.", "The gradient at Ir is less sure than the known error says.", "At Rh, a coarser mesh of k-points may change the gradient by up to a quarter, or by 0.04 × 10²¹ V/m² where it is small."]}, "run_times": {"this_property": ["r²SCAN single point with electric field gradients (3 atoms, 24,000 k-points): 2.6 min on 4 vCPUs (Intel Xeon).", "r²SCAN single point with electric field gradients on a coarser k-mesh as a check (3 atoms, 9,000 k-points): 72 s on 4 vCPUs (Intel Xeon).", "r²SCAN single point (3 atoms, 4,608 k-points): 19 s on 4 vCPUs (AMD EPYC).", "Together these used 17 vCPU-minutes."]}}